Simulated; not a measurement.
{"formula": "C15H12CdN4O4", "space_group": "P-1", "property": "band gap", "method": {"name": "HSE06, without phonons or spin–orbit coupling, but for the values that name the coupling", "program": "dft", "known_error": "In our tests on crystals other than halides to which it gave 4 to 6 eV, HSE06 missed 14 measured band gaps by 0.4 eV on average, nearly always too narrow, and 28 edges of absorption by as much, either way."}, "notes": ["Coordinates of k are in the reciprocal axes of the conventional cell."], "caution": "The crystal's structure or ground state is in some doubt; see the notes after the results.", "values": {"band_gap_eV": 4.24, "gap_type": "indirect, but nearly direct", "valence_top_at": "zone-boundary point k = (0, 0, 0.5)", "conduction_bottom_at": "zone-boundary point k = (0.5, −0.5, 0)", "least_direct_gap_eV": 4.27, "least_direct_gap_at": "zone-boundary point k = (0.5, 0, 0)", "band_gap_with_spin_orbit_eV": 4.24}, "structure": {"cell": {"a": 7.756, "b": 9.366, "c": 10.829, "alpha": 101.54, "beta": 104.4, "gamma": 104.11}, "sites": [["Cd", "2i", 0.2189, 0.3363, 0.3532], ["C", "2i", 0.0704, 0.4279, 0.8331], ["C", "2i", 0.1354, 0.1947, 0.7135], ["C", "2i", 0.1306, 0.8439, 0.8114], ["C", "2i", 0.1426, 0.347, 0.0404], ["C", "2i", 0.1619, 0.3925, 0.6297], ["C", "2i", 0.1783, 0.1613, 0.5984], ["C", "2i", 0.3218, 0.9257, 0.9087], ["C", "2i", 0.3365, 0.5657, 0.0462], ["C", "2i", 0.348, 0.0454, 0.0186], ["C", "2i", 0.3843, 0.5357, 0.1664], ["C", "2i", 0.3639, 0.891, 0.3917], ["C", "2i", 0.3815, 0.6827, 0.5045], ["C", "2i", 0.4219, 0.0417, 0.3878], ["C", "2i", 0.4407, 0.8474, 0.5035], ["C", "2i", 0.4747, 0.8801, 0.8907], ["O", "2i", -0.0014, 0.8999, 0.8149], ["O", "2i", 0.1074, 0.7174, 0.7305], ["O", "2i", 0.2409, 0.5918, 0.4112], ["O", "2i", 0.4751, 0.6433, 0.5976], ["N", "2i", 0.1271, 0.3426, 0.7322], ["N", "2i", 0.1819, 0.4443, 0.9668], ["N", "2i", 0.1945, 0.2857, 0.547], ["N", "2i", 0.2625, 0.399, 0.1614], ["H", "2i", 0.0268, 0.2419, 0.0024], ["H", "2i", 0.0754, 0.6281, 0.1777], ["H", "2i", 0.0833, 0.5407, 0.8172], ["H", "2i", 0.1072, 0.1265, 0.7799], ["H", "2i", 0.1625, 0.5051, 0.6206], ["H", "2i", 0.1977, 0.057, 0.5496], ["H", "2i", 0.228, 0.0776, 0.0335], ["H", "2i", 0.259, 0.8046, 0.3073], ["H", "2i", 0.3602, 0.0736, 0.3004], ["H", "2i", 0.3957, 0.6592, 0.0099], ["H", "2i", 0.4534, 0.787, 0.8051], ["H", "2i", 0.4952, 0.6039, 0.2563]], "relaxed_in": "r²SCAN+rVV10", "starting_structure": "a measured one from the Crystallography Open Database"}, "ground_state": {"method": "r²SCAN+rVV10", "program": "dft", "energy_above_hull_meV_per_atom": 195, "band_gap_eV": 3.4, "magnetic_order": "none"}, "notes_on_the_results": {"notes": ["Spin–orbit coupling doesn't change the gap in r²SCAN on this structure, and so is taken not to change HSE06's.", "The remaining notes are on the crystal's structure and ground state.", "Its volume ends 6% smaller than in the measured structure from which it began."]}, "run_times": {"this_property": ["HSE06 single point with band energies (72 atoms, 12 k-points, bands at 7 k-points): 40 s on 32 vCPUs (AMD EPYC).", "r²SCAN single point, 2 runs (72 atoms): 13 s (18 k-points) and 26 s (60 k-points) on 16 vCPUs (AMD EPYC).", "r²SCAN single point with band energies, 3 runs (72 atoms, 18 k-points): from 24 s (bands at 30 k-points) to 48 s (bands at 87 k-points) on 16 vCPUs (AMD EPYC), summing to 1.8 min.", "r²SCAN+SOC single point with band energies (72 atoms, 18 k-points, with a search for the band edges over many further k-points): 46 s on 16 vCPUs (AMD EPYC).", "Together these used 72 vCPU-minutes.", "Of these, the runs added for a study of the band edges with spin–orbit coupling (methods run: r²SCAN, r²SCAN+SOC) used 51 vCPU-minutes.", "A calculation may also rest on runs that weren't added for it."]}}